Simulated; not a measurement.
{"material": "amorphous Al₅₈B₄₂ oxynitride with 30% N", "family": "silicate glasses and oxynitrides", "design": {"base": "Al", "second": "B", "second_percent": 42, "third": null, "third_percent": 0, "fourth": null, "fourth_percent": 0, "nitrogen": 30}, "nominal_atomic_percent": {"Al": 25.17, "B": 18.23, "N": 16.98, "O": 39.62}, "method": "One cell of this glass, which learned potentials quenched from the melt and DFT then relaxed. One cell's values scatter about the glass's. Springs kept the hot anions from pairing. So fast a quench leaves more disorder than a real glass has, and the composition may really crystallise or unmix. VASP then calculated the cells in r²SCAN+rVV10 at one k-point, without spin. A cell counts as relaxed if no force is over 0.15 eV/Å. A learned potential proposes how the ions follow a strain or a field, and directions in which it slides are pinned. That can leave one cell's modulus a fifth too high. The moduli are Voigt's averages, an upper bound. Neighbours are counted within 1.32 times the cation's usual distance to its three nearest anions, and their means are over the cations. The mean bond length averages each kind of bond's median. The formation energy is from the elements' crystals and molecules, whose runs had their own cutoff and k-meshes, with no correction. The electrons' responses are plain r²SCAN's. The spectrum is of independent electrons on a finer mesh, with the empty bands raised by HSE06's shift. Tauc's line is fitted where α is 30,000 to 200,000 per cm, and no gap is given where it ends well below the cells' lowest transitions. The index is at 633 nm, from ε∞ in a finite field, with that spectrum's dispersion.", "check_against_measurements": {"summary": "Against measurements on dense films and bulk glasses of oxides and oxynitrides, this method's mean error, and its root-mean-square error in a change, were: density 1% low and 5% (45 cases); Young's modulus 18% low and 21% (29 cases); index 1% high and 3% (34 cases); dielectric constant κ 3% low and 37% (76 cases); Tauc gap 13% low and 23% (31 cases, and 1 with no value). Over amorphous materials of all sorts, they were 1% high and 2% for 50 bond lengths, and 1% high and 13% for 53 coordination numbers. No formation energy or thermal conductivity was compared.", "properties": {"density": {"bar": "met", "least_change_taken_as_resolved": "12%"}, "Young's modulus": {"bar": "missed, with an error in a change of 21% (23% among films), against a bar of 11% and 64% for predicting no change", "least_change_taken_as_resolved": "26%"}, "refractive index": {"bar": "missed, with an error in a change of 4.1% among films, against a bar of 3.5% and 19% for predicting no change", "least_change_taken_as_resolved": "7%"}, "dielectric constant κ": {"bar": "missed, with an error in a change of 37% (45% among films), against a bar of 15% and 90% for predicting no change", "least_change_taken_as_resolved": "57%"}, "Tauc gap": {"bar": "missed, with an error in a change of 23%, against a bar of 9% and 39% for predicting no change", "least_change_taken_as_resolved": "26%"}, "mean bond length": {"bar": "missed, with an error in a change of 2.7% among films, against a bar of 2% and 22% for predicting no change", "least_change_taken_as_resolved": "4%"}, "mean coordination number": {"bar": "missed, with an error in a change of 13% (15% among films), against a bar of 10% and 69% for predicting no change", "least_change_taken_as_resolved": "17%"}}}, "atoms_in_the_cell": {"Al": 25, "B": 18, "N": 17, "O": 39}, "density_g_per_cm3": 2.825, "youngs_modulus_gpa": 161.099, "mean_coordination": 3.93, "mean_bond_length_angstrom": 1.7, "formation_energy_ev_per_atom": -2.338, "static_dielectric_constant": 7.618, "refractive_index": 1.755, "tauc_gap_ev": 4.98, "bulk_modulus_gpa": 125.276, "shear_modulus_gpa": 62.652, "electronic_dielectric_constant": 3.021, "hse06_gap_between_levels_at_gamma_ev": 4.891, "failures": [], "structure_from_the_learned_potential": {"cubic_cell_side_angstrom": 10.091, "positions_angstrom": {"Al": [[2.209, 7.07, 4.831], [2.055, 4.327, 0.096], [4.174, 5.561, 8.415], [5.625, 7.495, 9.765], [7.303, 1.86, 4.674], [0.51, 5.227, 8.006], [4.283, 7.905, 6.865], [1.72, 0.888, 4.27], [7.651, 4.765, 3.174], [7.202, 5.575, 7.722], [8.29, 7.132, 1.775], [7.365, 8.314, 7.02], [1.689, 7.17, 1.956], [2.256, 3.862, 4.788], [2.168, 0.896, 8.8], [8.915, 1.018, 6.939], [1.235, 0.123, 1.479], [6.755, 2.304, 1.688], [9.562, 3.939, 5.989], [0.602, 8.364, 7.451], [2.296, 7.786, 9.386], [6.028, 9.418, 1.419], [9.444, 1.494, 0.131], [8.713, 4.351, 0.209], [3.912, 1.65, 6.327]], "B": [[8.447, 0.205, 2.558], [3.816, 1.954, 0.679], [4.867, 0.371, 9.053], [3.699, 3.082, 2.248], [3.902, 6.166, 0.869], [8.073, 6.326, 4.856], [4.889, 4.475, 3.767], [0.162, 5.906, 3.926], [9.87, 8.474, 3.24], [2.45, 3.527, 7.247], [6.004, 6.574, 3.423], [0.453, 9.087, 5.274], [6.008, 0.216, 6.564], [4.149, 8.055, 2.768], [3.912, 0.573, 2.459], [6.03, 4.6, 0.064], [4.871, 4.352, 6.211], [8.385, 7.634, 9.055]], "N": [[9.112, 5.217, 4.591], [7.035, 7.296, 8.553], [4.591, 1.818, 2.008], [7.417, 6.615, 3.632], [3.616, 3.56, 6.198], [1.189, 4.145, 6.646], [4.991, 5.607, 0.028], [3.665, 3.891, 3.42], [3.793, 1.048, 9.685], [2.478, 5.976, 0.773], [4.001, 7.462, 8.605], [4.571, 9.461, 2.485], [2.973, 3.073, 1.011], [0.551, 9.488, 3.891], [5.486, 4.994, 7.303], [0.834, 7.818, 5.742], [0.076, 7.027, 2.945]], "O": [[2.425, 2.071, 7.541], [7.245, 0.556, 1.668], [0.312, 4.408, 9.667], [7.416, 0.044, 6.856], [1.622, 8.58, 0.861], [5.791, 1.273, 5.583], [3.032, 0.523, 5.359], [6.695, 7.811, 1.184], [5.906, 3.491, 0.767], [5.686, 5.271, 2.869], [9.149, 1.4, 8.557], [8.407, 2.736, 0.796], [8.893, 4.933, 7.423], [5.665, 8.854, 6.366], [1.473, 5.481, 4.177], [5.662, 9.544, 9.703], [7.159, 3.047, 3.314], [2.776, 4.406, 8.503], [9.006, 8.361, 8.007], [8.504, 2.462, 5.909], [1.854, 9.292, 8.357], [3.512, 6.783, 5.878], [0.065, 10.007, 6.29], [8.187, 0.654, 3.838], [4.271, 7.384, 1.397], [9.005, 7.315, 0.1], [8.689, 8.799, 2.583], [5.098, 7.48, 3.691], [1.11, 6.854, 8.388], [2.482, 0.679, 2.616], [1.188, 2.532, 4.406], [7.711, 6.82, 6.066], [9.612, 0.62, 1.719], [8.375, 5.262, 1.657], [5.023, 0.679, 7.664], [1.121, 1.216, 0.068], [5.534, 4.448, 4.983], [7.22, 4.756, 9.395], [2.787, 7.722, 3.251]]}}, "structure_relaxed_by_dft": {"cubic_cell_side_angstrom": 10.059, "positions_angstrom": {"Al": [[2.2, 7.025, 4.83], [2.026, 4.301, 0.11], [4.159, 5.53, 8.41], [5.601, 7.474, 9.75], [7.265, 1.86, 4.65], [0.517, 5.209, 7.978], [4.273, 7.846, 6.838], [1.695, 0.895, 4.235], [7.634, 4.753, 3.165], [7.189, 5.565, 7.698], [8.28, 7.104, 1.769], [7.343, 8.29, 6.996], [1.685, 7.148, 1.953], [2.262, 3.852, 4.764], [2.165, 0.9, 8.753], [8.89, 1.014, 6.908], [1.237, 0.134, 1.452], [6.7, 2.288, 1.676], [9.531, 3.923, 5.967], [0.599, 8.349, 7.429], [2.295, 7.761, 9.352], [6.01, 9.371, 1.435], [9.398, 1.495, 0.131], [8.683, 4.333, 0.209], [3.895, 1.65, 6.292]], "B": [[8.411, 0.209, 2.537], [3.794, 1.951, 0.684], [4.848, 0.367, 9.035], [3.682, 3.078, 2.248], [3.89, 6.144, 0.894], [8.054, 6.317, 4.84], [4.91, 4.462, 3.755], [0.157, 5.871, 3.904], [9.835, 8.453, 3.228], [2.442, 3.523, 7.209], [6.003, 6.567, 3.407], [0.462, 9.049, 5.256], [5.978, 0.213, 6.529], [4.128, 8.035, 2.787], [3.916, 0.57, 2.486], [6.0, 4.569, 0.046], [4.87, 4.347, 6.199], [8.353, 7.629, 9.037]], "N": [[9.083, 5.189, 4.578], [7.01, 7.283, 8.535], [4.592, 1.81, 2.018], [7.41, 6.621, 3.621], [3.618, 3.559, 6.17], [1.184, 4.13, 6.618], [4.979, 5.592, 0.054], [3.688, 3.886, 3.411], [3.78, 1.055, 9.657], [2.466, 5.948, 0.783], [3.995, 7.435, 8.581], [4.577, 9.431, 2.54], [2.933, 3.051, 1.032], [0.532, 9.474, 3.885], [5.475, 4.977, 7.299], [0.812, 7.771, 5.72], [0.066, 7.002, 2.939]], "O": [[2.411, 2.061, 7.492], [7.223, 0.551, 1.636], [0.299, 4.392, 9.633], [7.394, 0.042, 6.807], [1.631, 8.557, 0.853], [5.755, 1.281, 5.552], [3.016, 0.529, 5.31], [6.674, 7.762, 1.193], [5.857, 3.415, 0.674], [5.712, 5.244, 2.844], [9.081, 1.418, 8.528], [8.367, 2.729, 0.807], [8.867, 4.924, 7.392], [5.631, 8.818, 6.335], [1.478, 5.451, 4.146], [5.634, 9.5, 9.693], [7.128, 3.041, 3.294], [2.76, 4.388, 8.49], [8.976, 8.36, 7.989], [8.478, 2.451, 5.874], [1.868, 9.263, 8.319], [3.492, 6.703, 5.879], [0.087, 9.977, 6.284], [8.128, 0.638, 3.824], [4.243, 7.39, 1.397], [8.988, 7.311, 0.11], [8.664, 8.775, 2.554], [5.055, 7.415, 3.708], [1.102, 6.836, 8.363], [2.475, 0.668, 2.598], [1.179, 2.545, 4.349], [7.672, 6.789, 6.055], [9.591, 0.634, 1.719], [8.372, 5.245, 1.657], [5.003, 0.672, 7.637], [1.106, 1.214, 0.041], [5.555, 4.457, 4.975], [7.206, 4.759, 9.37], [2.759, 7.703, 3.264]]}}, "run_times": ["melt and quench on the learned potential PET-MAD-S 1.6 (with VASP's single points, to correct its pressure), 6 runs (97 to 99 atoms): 6,428 to 7,538 s each on 4 vCPUs (AMD EPYC).", "r²SCAN+rVV10 relaxation in VASP, 6 runs (97 to 99 atoms): 246 to 533 s each on 16 vCPUs (AMD EPYC, Intel Xeon).", "r²SCAN response to a field in VASP, 4 runs (97 to 99 atoms): 298 to 829 s each on 16 vCPUs (AMD EPYC, Intel Xeon).", "r²SCAN+rVV10 force constants in VASP, 4 runs (97 to 99 atoms): 438 to 540 s each on 16 vCPUs (AMD EPYC, Intel Xeon).", "r²SCAN+rVV10 elastic constants in VASP, 6 runs (97 to 99 atoms): 464 to 1,943 s each on 16 vCPUs (AMD EPYC, Intel Xeon).", "HSE06 levels in VASP, 4 runs (97 to 99 atoms): 92 to 134 s each on 16 vCPUs (AMD EPYC).", "r²SCAN optical spectrum in VASP, 4 runs (97 to 99 atoms): 398 to 593 s each on 16 vCPUs (AMD EPYC)."]}